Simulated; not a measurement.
{"formula": "K2CuIn3Se6", "space_group": "C2/c", "property": "relaxed structure and ground state", "method": {"name": "PBE0", "program": "dft", "in_general": "The crystal is relaxed with density functional theory in a plane-wave PAW code, using PBE0, a hybrid functional with a quarter of exact exchange, with spin. DFT starts from a learned potential's guess (PET-MAD or PET-OMat) where that lies near the starting structure, and from the starting structure too where the guess goes far. A few collinear magnetic orders are tried wherever a moment survives, and the relaxation keeps the starting symmetry unless such an order lowers it. All this is at 0 K, for perfectly ordered crystals, without zero-point energy, spin–orbit coupling, a Hubbard U or long-range dispersion forces. Here r²SCAN relaxes each crystal first and searches its magnetic orders. PBE0 then relaxes it again on a coarser k-mesh, and its energy is corrected to the usual mesh by the change that r²SCAN shows between the two. In HSE06, where we tested it, that leaves an error of about 2 meV per atom in an insulator, and up to 20 in a metal. Where both functionals give a crystal no moments and a gap of over 0.15 eV, and r²SCAN shows that the coarser mesh displaces its structure, that is corrected in the same way.", "caveats": ["PBE0 is meant for wide gaps. In our tests, those that it put under 5 eV were 0.5 eV too wide on average, though ZnO's and AgCl's were a little too narrow."]}, "structure": {"cell": {"a": 11.573, "b": 11.597, "c": 21.586, "beta": 97.74}, "sites": [["K", "8f", 0.0654, 0.1712, 0.0817], ["K", "8f", 0.15, 0.4554, 0.4184], ["Cu", "8f", 0.2497, 0.1866, 0.75], ["In", "4e", 0, 0.061, 0.25], ["In", "4e", 0, 0.5652, 0.25], ["In", "8f", 0.034, 0.1871, 0.8837], ["In", "8f", 0.2167, 0.4362, 0.6163], ["Se", "8f", 0.0667, 0.3176, 0.5421], ["Se", "8f", 0.1035, 0.4254, 0.1803], ["Se", "8f", 0.1218, 0.0588, 0.6804], ["Se", "8f", 0.138, 0.2017, 0.3196], ["Se", "8f", 0.1573, 0.3152, 0.8194], ["Se", "8f", 0.1712, 0.0559, 0.9579]], "relaxed_in": "PBE0", "starting_structure": "a measured one from the Crystallography Open Database", "before_relaxation": {"space_group": "C2/c", "cell": {"a": 11.445, "b": 11.495, "c": 21.263, "beta": 97.68}, "sites": [["K", "8f", 0.0791, 0.1844, 0.0826], ["K", "8f", 0.1632, 0.4406, 0.4174], ["Cu", "8f", 0.2488, 0.1874, 0.75], ["In", "4e", 0, 0.061, 0.25], ["In", "4e", 0, 0.5635, 0.25], ["In", "8f", 0.0342, 0.1876, 0.8851], ["In", "8f", 0.2164, 0.4371, 0.6147], ["Se", "8f", 0.0756, 0.309, 0.5404], ["Se", "8f", 0.1019, 0.4243, 0.1793], ["Se", "8f", 0.1211, 0.058, 0.6795], ["Se", "8f", 0.137, 0.2011, 0.3208], ["Se", "8f", 0.1568, 0.3178, 0.8204], ["Se", "8f", 0.1812, 0.0665, 0.9599]]}}, "values": {"volume_Å3_per_atom": 29.9, "density_g_per_cm3": 4.44, "formation_energy_eV_per_atom": -0.915, "band_gap_eV": 2.5, "least_direct_gap_eV": 2.5, "magnetic_order": "none"}, "measured": ["Measured at an unlisted temperature: a = 11.445 Å, b = 11.495 Å, c = 21.263 Å and β = 97.68° (Ma et al., Inorganic Chemistry, 2003; COD 4313155). The relaxed volume is 3.5% larger. In the measured cell, the relaxed fractional coordinates put every atom within 0.23 Å of its measured place. One K atom's nearest Cu in the measured crystal lies at 4.10 Å, and in the relaxed one those two lie 4.29 Å apart. Either the calculation or the measurement may be at fault, since published coordinates are often much less sure than the cell."], "notes_on_the_results": {"notes": ["Relaxed K₂CuIn₃Se₆: space group C2/c, 48 atoms in the primitive cell, 29.90 Å³ per atom, 4.44 g/cm³", "Neighbours: K1 and K2 have 7 Se at 3.35 to 3.81 Å [1 more Se at 4.55 Å]. Cu has 4 Se (2 at 2.46 and 2 at 2.48 Å) [CuSe₄ tetrahedron, angles 105 to 118°]. In1, In2, In3 and In4 have 4 Se at 2.58 to 2.61 Å [InSe₄ tetrahedron, angles 103 to 116°]. Se1 and Se6 have 2 In at 2.59 Å (104° apart) and 3 K (2 at 3.35 to 3.36 and 1 at 3.81 Å). Se2, Se3, Se4 and Se5 have 1 Cu at 2.46 to 2.48 Å, 2 In at 2.58 to 2.61 Å and 2 K at 3.40 to 3.63 Å.", "Formation energy: −0.915 eV per atom, from bcc K (space group Im-3m), fcc Cu (space group Fm-3m), tetragonal In (space group I4/mmm) and trigonal Se (space group P3_121).", "Magnetism: no moments.", "r²SCAN had relaxed the crystal to 29.52 Å³ per atom.", "Band gap (PBE0): 2.50 eV, direct, at Γ. On this structure r²SCAN's gap is 1.12 eV, and direct. PBE0 is meant for wide gaps. In our tests, those that it put under 5 eV were 0.5 eV too wide on average, though ZnO's and AgCl's were a little too narrow."]}, "run_times": {"this_calculation": ["The learned potential PET-MAD, first guess at the structure, which DFT may not use (48 atoms): 8 s on 4 vCPUs (AMD EPYC).", "r²SCAN single point, 4 runs (48 atoms): from 18 s (9 k-points, spin-polarised) to 68 s (64 k-points) on 16 vCPUs (AMD EPYC), summing to 2.9 min.", "r²SCAN single point, 2 runs (48 atoms, 4 k-points): 97 s to 2.0 min each on 4 vCPUs (Intel Xeon).", "r²SCAN relaxation, 3 runs (48 atoms): from 29 s (9 k-points, 7 steps) to 6.5 min (64 k-points, 6 steps) on 16 vCPUs (AMD EPYC), summing to 7.5 min.", "PBE0 relaxation (48 atoms, 4 k-points, 6 steps): 3.3 min on 32 vCPUs (AMD EPYC).", "PBE0 single point, 2 runs (48 atoms, 4 k-points): 46 to 53 s each on 32 vCPUs (AMD EPYC).", "r²SCAN single point with band energies, 2 runs (48 atoms, 9 k-points): 64 s (bands at 5 k-points) and 1.7 min (bands at 40 k-points) on 16 vCPUs (AMD EPYC).", "Together these used 6.4 vCPU-hours."]}}